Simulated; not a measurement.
{"formula": "SrTeO3", "space_group": "P2_1/c", "property": "electronic permittivity and Born charges", "method": {"name": "HSE06 perturbation theory, with the ions held, on the structure from r²SCAN", "program": "dft", "known_error": "In our tests of HSE06 on 19 crystals without moments, the electronic permittivity was typically 2% from the measured one, and at worst 35% too low."}, "notes": ["The indices and the reflectance, at normal incidence, hold well below the gap and above the vibrations, and the polarisability is by Clausius and Mossotti's relation. A single permittivity is a mean over directions, and the single index and the reflectance follow from the mean electronic permittivity. The principal indices are listed lowest first, and the birefringence is their spread.", "Tensors have x along a and y in the plane of a and b, and a Born tensor is that of the atom at its site's listed position, with a row for each direction of the field. An element's sites are numbered in the structure's order.", "The structure's stability wasn't tested in HSE06.", "The values leave out spin–orbit coupling.", "The remaining notes are on the crystal's structure and ground state.", "The gap in r²SCAN is typically 20 to 30% too narrow, by our tests."], "structure": {"cell": {"a": 6.796, "b": 7.237, "c": 8.719, "beta": 126.77}, "sites": [["Sr", "4e", 0.1389, 0.1286, 0.3694], ["Te", "4e", 0.3723, 0.669, 0.6052], ["O", "4e", 0.0884, 0.6836, 0.9801], ["O", "4e", 0.2222, 0.0296, 0.9371], ["O", "4e", 0.3937, 0.5901, 0.819]], "relaxed_in": "r²SCAN", "starting_structure": "a calculated one from the Materials Project"}, "values": {"electronic_permittivity": 3.32, "refractive_index": 1.82, "principal_refractive_indices": [1.76, 1.831, 1.873], "birefringence": 0.113, "reflectance_below_the_gap": 0.085, "electronic_polarisability_Å3_per_formula_unit": 8.94, "electronic_permittivity_tensor": [[3.14, 0, -0.12], [0, 3.35, 0], [-0.12, 0, 3.47]], "born_charges_e": [{"site": "Sr", "mean": 2.62, "tensor": [[2.51, -0.19, 0.07], [-0.12, 2.74, 0.06], [0.06, 0.26, 2.61]]}, {"site": "Te", "mean": 2.88, "tensor": [[2.42, -0.25, -0.46], [-0.26, 2.92, -0.15], [-0.43, -0.25, 3.29]]}, {"site": "O1", "mean": -1.82, "tensor": [[-1.91, -0.33, -0.2], [-0.7, -1.93, -0.54], [-0.34, -0.33, -1.61]]}, {"site": "O2", "mean": -1.8, "tensor": [[-1.33, -0.35, 0.13], [0.04, -2.24, 0.67], [-0.23, 0.65, -1.83]]}, {"site": "O3", "mean": -1.88, "tensor": [[-1.7, -0.23, 0.45], [-0.28, -1.49, 0.2], [0.93, 0.54, -2.47]]}]}, "ground_state": {"method": "r²SCAN", "program": "dft", "energy_above_hull_meV_per_atom": 0, "magnetic_order": "none"}, "run_times": {"this_property": ["HSE06 single point (20 atoms, 8 k-points): 43 s on 16 vCPUs (AMD EPYC).", "HSE06 DFPT permittivity and Born charges with their ground state, 2 runs (20 atoms): 5.4 min (8 k-points) and 34 min (36 k-points) on 16 vCPUs.", "r²SCAN DFPT permittivity and Born charges with their ground state, 2 runs (20 atoms): 46 s (8 k-points) and 92 s (36 k-points, 4×4×4 k-mesh for the field's response in a reduced basis) on 16 vCPUs.", "Together these used 11 vCPU-hours."]}}